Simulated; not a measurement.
{"formula": "CuNpCl5", "space_group": "C2/c", "property": "band gap", "method": {"name": "HSE06, without phonons or spin–orbit coupling", "program": "dft", "known_error": "We have no test on such magnets, and in our tests on four magnetic dioxides of actinides HSE06 missed the measured gap by 0.3 eV on average."}, "notes": ["Spin–orbit coupling, which is left out, splits a partly filled f shell, and may change this gap markedly.", "Coordinates of k are in the reciprocal axes of the conventional cell.", "The remaining notes are on the crystal's structure and ground state.", "r²SCAN binds monovalent Cu in halides too weakly against divalent Cu and the metal, by 0.3 to 0.5 eV for each Cu atom in our tests against measurement. So it makes the real CuCl, CuBr and CuI unstable, and halides with less Cu too stable.", "A partly filled 5f shell has several states in r²SCAN, and a calculation can end in one that is up to 0.1 eV per atom above the lowest, with another gap and another ranking of the magnetic orders.", "The ground state's moments on neptunium are the spins alone, without the orbital moments that spin–orbit coupling brings. The real moments on neptunium, and their order, may be quite different, or they may vanish.", "r²SCAN puts the filled 5f levels of neptunium too high and the empty ones too low, so the real gap may be much wider than r²SCAN's, as it was by 1.5 to 2 eV in our tests of three dioxides.", "r²SCAN+rVV10 can choose the wrong magnetic order, or give one to a crystal that really has none."], "values": {"band_gap_eV": 1.83, "gap_type": "direct", "valence_top_at": "zone-boundary point k = (1, 0, 0)", "conduction_bottom_at": "zone-boundary point k = (1, 0, 0)", "least_direct_gap_eV": 1.83, "band_gap_with_spin_orbit_eV": null}, "structure": {"cell": {"a": 10.127, "b": 8.825, "c": 9.979, "beta": 118.06}, "sites": [["Cu", "4e", 0, 0.1464, 0.25], ["Np", "4c", 0.25, 0.25, 0], ["Cl", "4e", 0, 0.6656, 0.25], ["Cl", "8f", 0.1204, 0.3094, 0.1639], ["Cl", "8f", 0.1657, 0.0319, 0.4672]], "relaxed_in": "r²SCAN+rVV10", "starting_structure": "a calculated one from the Alexandria database"}, "ground_state": {"method": "r²SCAN+rVV10", "program": "dft", "energy_above_hull_meV_per_atom": 72, "band_gap_eV": 0.64, "band_gap_with_spin_orbit_eV": 0.59, "magnetic_order": "ferromagnetic"}, "notes_on_the_results": {"notes": ["Both edges belong to the majority spin.", "HSE06 with spin–orbit coupling isn't set up here for magnets. The change that the coupling makes in r²SCAN+rVV10 would leave a gap of 1.78 eV, but what it does to this partly filled shell there needn't hold in HSE06."]}, "run_times": {"this_property": ["HSE06 single point with band energies, 2 runs (14 atoms, 18 k-points, bands at 4 k-points, spin-polarised): 3.1 to 11 min each on 16 vCPUs.", "PBEsol+U single point, 2 runs (14 atoms, 9 k-points, spin-polarised): 28 to 79 s each on 4 vCPUs (Intel Xeon).", "PBEsol+U search for the lowest filling of the orbitals (14 atoms, 9 k-points, spin-polarised, light settings): 1.7 min on 4 vCPUs (Intel Xeon).", "Together these used 4.0 vCPU-hours."]}}